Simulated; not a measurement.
{"formula": "Y6PdAs2Se3", "space_group": "C2/m", "property": "orbital make-up of the electronic states", "method": {"name": "r²SCAN, with Löwdin's projections of the states", "program": "our DFT code", "known_error": "In our tests on 61 crystals, our DFT code and VASP agreed within 0.05 eV on a centre and 1 point on a share nine times in ten, but another choice of orbitals often changes a share by 10 to 60% of itself, and typically moves a centre by 0.1 eV, or by 0.3 for an early metal's d and 0.7 for a metal's p."}, "notes": ["Our DFT code projects the states on free atoms' orbitals, made orthogonal by Löwdin's method, and our own script averages over energy, so counts and shares are approximate.", "A shell's centre is the mean energy of the middle 80% of its filled states, over all its element's atoms, and its marks are the means around their 10% and 90% points. Its count includes its share of the bonds, so a formally empty shell has one too.", "Energies are from the Fermi level, and states are counted down to −12 eV, or −17 for Y 4d, As 4s, As 4p and Se 4p. A shell may have gaps between its marks, so its centre is a mean and needn't be a level. Weight in a distant band can pull a mark far out, and the centre too.", "Densities of states are of both spins, and are converged to about 5%, except beside narrow peaks and in dips. Those at the Fermi level are averaged over about 0.1 eV, so beside a steep edge they take in its tail.", "The rest of the states lies in shells that aren't named, such as most elements' outer s, or in no orbital, as between the atoms. Most metals' empty p shells aren't projected on, so their neighbours' counts and shares take in part of that weight.", "The d shell of Y is wide enough to take in part of the neighbours' states, so its weight in the filled states and at the Fermi level can be too high.", "These states are calculated without spin–orbit coupling, which would split Se 4p."], "structure": {"cell": {"a": 17.972, "b": 4.066, "c": 8.241, "beta": 103.83}, "sites": [["Y", "4i", 0.1651, 0, 0.0885], ["Y", "4i", 0.1698, 0, 0.5757], ["Y", "4i", 0.4987, 0, 0.76], ["Pd", "2a", 0, 0, 0], ["As", "4i", 0.3337, 0, 0.6671], ["Se", "2c", 0, 0, 0.5], ["Se", "4i", 0.331, 0, 0.1685]], "relaxed_in": "r²SCAN", "starting_structure": "a calculated one from the Alexandria database"}, "values": {"filled_shells": {"Y 4d": {"electrons_per_atom": 2.0, "centre_eV": null, "lower_mark_eV": null, "upper_mark_eV": -0.3}, "Pd 4d": {"electrons_per_atom": 9.3, "centre_eV": -3.59, "lower_mark_eV": -4.1, "upper_mark_eV": -3.0}, "As 4s": {"electrons_per_atom": 1.5, "centre_eV": -11.31, "lower_mark_eV": -11.5, "upper_mark_eV": -10.9}, "As 4p": {"electrons_per_atom": 4.0, "centre_eV": -3.16, "lower_mark_eV": -4.5, "upper_mark_eV": -2.4}, "Se 4p": {"electrons_per_atom": 4.7, "centre_eV": -4.72, "lower_mark_eV": -5.7, "upper_mark_eV": -3.3}}, "states_at_the_fermi_level_per_eV_per_atom": 0.49, "mean_states_per_eV_per_atom_in_ranges_from_the_fermi_level": {"−1.5 to 0 eV": 0.22, "−0.3 to 0 eV": 0.44, "0 to 0.3 eV": 0.46, "0 to 1.5 eV": 0.49}, "shares_at_the_fermi_level_percent": {"Y 4d": 78, "Se 4p": 3, "As 4p": 3, "Pd 4d": 2, "the rest": 14}, "states_at_the_fermi_level_per_eV_per_atom_of_its_element": {"Y 4d": 0.77, "Pd 4d": 0.097, "As 4s": 0.004, "As 4p": 0.076, "Se 4p": 0.069}}, "ground_state": {"method": "r²SCAN", "program": "our DFT code", "energy_above_hull_meV_per_atom": 39, "magnetic_order": "none"}, "notes_on_the_results": {"notes": ["Part of Y 4d lies far down, among the s bands, which pull its lower mark down to −8.9 eV, and can pull its centre too, which comes out at −3.17 eV, so neither is given as a value.", "Within 1.5 eV of the Fermi level the density of states, per eV and atom and averaged over about 0.1 eV, is highest (0.61) at the upper end of that range. Unaveraged, it is under 0.002, as in a gap or a very light band, from about −1.82 to −1.02 eV."]}, "run_times": {"this_property": ["Our DFT code, r²SCAN single point with density of states (12 atoms, 405 k-points, 2,312-point k-mesh for the density of states): 1.7 min on 16 vCPUs (AMD EPYC)."]}}